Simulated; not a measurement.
{"formula": "UAs2", "space_group": "P4/nmm", "property": "relaxed structure and ground state", "method": {"name": "r²SCAN+D3", "program": "dft", "in_general": "The crystal is relaxed with density functional theory in a plane-wave PAW code, using r²SCAN+D3, with spin. That is r²SCAN, a meta-GGA functional, with the D3(BJ) correction for dispersion forces. DFT starts from a learned potential's guess (PET-MAD or PET-OMat) where that lies near the starting structure, and from the starting structure too where the guess goes far. A few collinear magnetic orders are tried wherever a moment survives, and the relaxation keeps the starting symmetry unless such an order lowers it. All this is at 0 K, for perfectly ordered crystals, without zero-point energy, spin–orbit coupling or a Hubbard U. D3 adds an attraction between pairs of atoms, whose strength goes by their elements and their numbers of neighbours. It is used with Becke–Johnson damping and without its three-body term. D4 has one, but its pair terms differ too, since they depend on charges and have other fitted numbers. In the binding between layers, chains or molecules, that difference outweighed the triples in about half of 38 crystals that we compared. For some elements the pairs' strength can change abruptly with the number of neighbours, which put steps of up to 75 meV per atom in the energies of their measured crystals as we scaled the cells. Such steps turned up with Cr, Mn, Fe, Co, Ni, Ge, Mo, Tc, Ru, Pd, In, Sn, W, Re, Tl and Pb, though seldom with some of them.", "caveats": ["The moments on uranium are the spins alone, without the orbital moment, which opposes the spin and is usually as large or larger. The real moments on uranium, and their order, may be quite different, and in many such metals they vanish.", "Spin–orbit coupling, which is left out, splits the 5f bands of uranium, and DFT can miss strong correlation in them, so the real states at the Fermi level may be quite different.", "In our tests, r²SCAN's volumes for metals with moments on uranium ran from 4% too small to 7% too large."]}, "notes": ["A partly filled 5f shell has several states in r²SCAN, and a calculation can end in one that is up to 0.1 eV per atom above the lowest, with another gap and another ranking of the magnetic orders. In our tests, r²SCAN's volumes for metals with moments on uranium ran from 4% too small to 7% too large.", "The moments on uranium are the spins alone, without the orbital moment, which opposes the spin and is usually as large or larger. The real moments on uranium, and their order, may be quite different, and in many such metals they vanish.", "Uranium has no stable isotope, so this crystal is radioactive."], "caution": "Some of these results are doubtful; see the notes after them.", "structure": {"origin_choice": 2, "cell": {"a": 3.965, "c": 8.183}, "sites": [["U", "2c", 0.25, 0.25, 0.282], ["As", "2a", 0.75, 0.25, 0], ["As", "2c", 0.25, 0.25, 0.6391]], "relaxed_in": "r²SCAN+D3", "starting_structure": "a measured one from the Crystallography Open Database", "before_relaxation": {"space_group": "P4/nmm", "origin_choice": 2, "cell": {"a": 3.954, "c": 8.116}, "sites": [["U", "2c", 0.25, 0.25, 0.2827], ["As", "2a", 0.75, 0.25, 0], ["As", "2c", 0.25, 0.25, 0.641]]}}, "values": {"volume_Å3_per_atom": 21.45, "density_g_per_cm3": 10.01, "formation_energy_eV_per_atom": -0.884, "band_gap_eV": 0.0, "magnetic_order": "antiferromagnetic", "net_spin_moment_μB_per_formula_unit": 0.0, "largest_atomic_spin_moment_μB": 1.86}, "measured": ["Measured at an unlisted temperature: a = 3.954 Å and c = 8.116 Å (Journal de Physique (Paris) 26, 561, 1965; COD 1541347). The relaxed volume is 1.4% larger. In the measured cell, the relaxed fractional coordinates put every atom within 0.02 Å of its measured place."], "notes_on_the_results": {"notes": ["Relaxed UAs₂: space group P4/nmm, 6 atoms in the primitive cell, 21.45 Å³ per atom, 10.01 g/cm³", "Neighbours: U has 9 As (4 at 2.88, 1 at 2.92 and 4 at 3.04 Å). As1 has 4 As at 2.80 Å and 4 U at 3.04 Å. As2 has 5 U (4 at 2.88 and 1 at 2.92 Å). The shortest U–U distance is 3.97 Å.", "Formation energy: −0.884 eV per atom, from α-U (space group Cmcm) and grey As (space group R-3m).", "Magnetism: antiferromagnetic, with no net moment. Spins are opposed in half of the U–U pairs at 3.97 Å and in half at 4.54 Å. The spins form (100) layers 2.0 Å apart, two up and two down. The moments within atomic spheres, whose radii are about 0.4 of each atom's shortest bond and so grow with it, are U ±1.86 μB.", "This is the lowest state found from seven collinear starts. On the structure to which parallel spins first relaxed, rougher runs with fewer k-points give the states these energies in meV per U, by the share of U–U pairs that are opposed: this order (half at 3.96 Å, half at 4.55 Å and half at 5.43 Å), −82; none at 3.96 Å, all at 4.55 Å and none at 5.43 Å, −5.6; parallel, 0; none at 3.96 Å, none at 4.55 Å and all at 5.43 Å, +3.3; all at 3.96 Å, half at 4.55 Å and half at 5.43 Å, +12.5. With each relaxed and with the full k-points, this state lies 26 meV per U below parallel spins. The list leaves out further states, from +6.7 up.", "The fillings of the 5f orbitals in these states weren't compared, so some of the difference between them may not be a coupling of the spins. A test from parallel spins can end in the filling that they have here, and so can't rule that out.", "Parallel spins gain 72 meV per U by a distortion that changes the crystal's symmetry, to which an opposed order led, and the comparison allows for that. Much of that gain may come from another filling of the f orbitals, and not from the atoms' moves.", "This order strains the crystal by up to 1.4% and shifts atoms by up to 0.04 Å, which is averaged out in the structure above.", "The list is from before parallel spins gained 72 meV per U, so its differences hold much of that gain, and aren't couplings of the spins.", "Band gap (r²SCAN+D3): none, so it is a metal. The density of states at the Fermi level, averaged over about 0.1 eV, is 0.46 per eV per atom. Spin–orbit coupling, which is left out, splits the 5f bands of uranium, and DFT can miss strong correlation in them, so the real states at the Fermi level may be quite different."]}, "run_times": {"this_calculation": ["r²SCAN+D3 single point, 11 runs: from 8 s (6 atoms, 294 k-points, light settings) to 57 s (6 atoms, 294 k-points, spin-polarised, light settings) on 4 vCPUs (AMD EPYC), summing to 5.7 min.", "r²SCAN+D3 single point, 5 runs (12 atoms, spin-polarised): from 28 s to 6.5 min (both of those: 192 k-points, light settings) on 16 vCPUs, summing to 14 min.", "r²SCAN+D3 relaxation, 4 runs (spin-polarised): from 40 s (6 atoms, 294 k-points, 6 steps) to 8.2 min (12 atoms, 168 k-points, 10 steps) on 16 vCPUs, summing to 18 min.", "r²SCAN+D3 single point with band energies (12 atoms, 324 k-points, bands at 222 k-points, spin-polarised): 3.0 min on 16 vCPUs (Intel Xeon).", "s-dftd3, D3 dispersion energies at several volumes (6 atoms): 1 s on 4 vCPUs (AMD EPYC).", "Together these used 9.6 vCPU-hours."]}}